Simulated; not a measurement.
{"formula": "MgMn6Nb4O18", "space_group": "P3", "property": "effective masses", "method": {"name": "r²SCAN+U without spin–orbit coupling or phonons, as the bare bands' conductivity masses, averaged over each edge's carriers at 300 K", "program": "The DFT code and BoltzTraP2 26.3.1"}, "notes": ["A carrier's mass is the harmonic mean over directions.", "The distance to the next band is the least at one k-point, among the states within 0.1 eV of the edge.", "A density-of-states mass is that of one band with both spins which would hold as many carriers.", "The moments are held in their order, which a real crystal may have lost at 300 K. Another order, even of nearly the same energy, can halve or double a heavy mass.", "Values are capped at 50 mₑ. A heavier mass is only rough, and the interpolation's noise can make it far too light.", "These masses can depend strongly on the U, and with the same U two codes differed by a quarter in one of our tests. Real carriers in such a crystal may hop as small polarons, which are left out.", "Coordinates of k are in the reciprocal axes of the conventional cell.", "The remaining notes are on the crystal's structure and ground state.", "In our tests on oxides of divalent Mn or Ni, the gap in r²SCAN with a U was mostly too narrow, by up to 1.8 eV.", "r²SCAN+U can choose the wrong magnetic order, or give one to a crystal that really has none."], "caution": "Some of these results are doubtful; see the notes after them.", "values": {"electron_mass_mₑ": 9.3, "electron_masses_by_direction_mₑ": {"in the ab plane": 6.2, "along c": "over 50"}, "electron_density_of_states_mass_mₑ": 8.6, "effective_density_of_conduction_states_at_300_K_per_cm3": 6.4e+20, "conduction_bottom_at": "M", "distance_to_the_next_conduction_band_of_its_spin_eV": 0.04, "distance_to_the_conduction_bottom_of_the_other_spin_eV": 1.23, "hole_mass_mₑ": 9.9, "hole_masses_by_direction_mₑ": {"in the ab plane": 6.6, "along c": "over 50"}, "hole_density_of_states_mass_mₑ": 7.3, "effective_density_of_valence_states_at_300_K_per_cm3": 5e+20, "valence_top_at": "near k = (0.67, −0.33, 0.11)", "distance_to_the_next_valence_band_of_its_spin_eV": 0.27, "distance_to_the_valence_top_of_the_other_spin_eV": 0.11}, "structure": {"cell": {"a": 5.217, "c": 14.501}, "sites": [["Mg", "1a", 0, 0, 0.0111], ["Mn", "1a", 0, 0, 0.2149], ["Mn", "1a", 0, 0, 0.6998], ["Mn", "1b", "1/3", "2/3", 0.1955], ["Mn", "1b", "1/3", "2/3", 0.5133], ["Mn", "1b", "1/3", "2/3", 0.7094], ["Mn", "1b", "1/3", "2/3", 0.9198], ["Nb", "1c", "2/3", "1/3", 0.0577], ["Nb", "1c", "2/3", "1/3", 0.3393], ["Nb", "1c", "2/3", "1/3", 0.5519], ["Nb", "1c", "2/3", "1/3", 0.8446], ["O", "3d", -0.0127, 0.3093, 0.1083], ["O", "3d", 0.0237, 0.6583, 0.6069], ["O", "3d", 0.3458, 0.0109, 0.7835], ["O", "3d", 0.3596, 0.3429, 0.2792], ["O", "3d", 0.3727, 0.3115, 0.9497], ["O", "3d", 0.4223, 0.0165, 0.4555]], "relaxed_in": "r²SCAN+U (U = 1.7 eV on Mn)", "starting_structure": "a calculated one from the Materials Project"}, "ground_state": {"method": "r²SCAN+U", "program": "dft", "energy_above_hull_meV_per_atom": 86, "magnetic_order": "ferrimagnetic", "kind_of_order_is_decided_in_this_method": false}, "notes_on_the_results": {"notes": ["Electrons, whose edge lies at M: 6.24 mₑ in the ab plane and 2300 along c, with a harmonic mean of 9.35. Their density-of-states mass, that of one band with both spins which would hold as many carriers as all their valleys do, is 8.64 mₑ. At the edge's own wavevector, the next band of its spin lies 0.22 eV higher. Among the states within 0.1 eV of the edge, that vertical distance falls to about 0.04 eV. The other spin's edge lies about 1.23 eV higher.", "Holes, whose edge lies at a point near k = (0.67, −0.33, 0.11): 6.61 mₑ in the ab plane and 2000 along c, with a harmonic mean of 9.89. Their density-of-states mass, that of one band with both spins which would hold as many carriers as all their valleys do, is 7.34 mₑ. At the edge's own wavevector, the next band of its spin lies 0.36 eV lower. Among the states within 0.1 eV of the edge, that vertical distance falls to about 0.27 eV. The other spin's edge lies about 0.11 eV lower.", "The gap of these bands, 0.55 eV, is well under HSE06's, 1.33, but HSE06 can overstate the gaps of such compounds, so either may be the nearer.", "The real crystal may be a metal, without these band edges.", "The remaining notes are on the crystal's structure and ground state.", "The crystal's relaxation moved far from the starting structure.", "The magnetic order is undecided, since the lowest states are too close to rank with confidence."], "on_the_method": {"known_error": "We have no test on magnets or on bands as narrow as its electrons' and holes', whose masses depend strongly on the functional and the U, and whose real carriers often hop as small polarons."}}, "run_times": {"this_property": ["r²SCAN+U single point with band energies, 4 runs (29 atoms, 150 k-points, spin-polarised): from 1.7 min (bands at 34 k-points) to 7.4 min (bands at 320 k-points) on 16 vCPUs, summing to 17 min.", "BoltzTraP2, band interpolation and Boltzmann transport (29 atoms, 8 bands, 156 irreducible k-points): 4 s on 4 vCPUs (Intel Xeon).", "Together these used 4.4 vCPU-hours."]}}